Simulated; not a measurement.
{"formula": "Tl2SnI4", "space_group": "Cmmm", "property": "electric field gradients and quadrupole couplings", "method": {"name": "r²SCAN+rVV10", "program": "dft", "known_error": "In our tests on 74 crystals, 83 quadrupole couplings of various elements lay typically 10% from the measured ones, and within 25% four times in five, though small ones can be far off."}, "notes": ["The gradients are for atoms at rest. Vzz is the tensor's principal value of largest size. A coupling is the size of eQVzz/h, for the isotope's tabulated quadrupole moment Q (Stone, IAEA, INDC(NDS)-0833, 2021). A site's number counts its element's sites in the structure's order.", "Spin–orbit coupling is left out, which can move the gradients at and beside Tl, Sn and I. In our tests it moved some heavy elements' by next to nothing, and Bi's in Bi₂Se₃ by over half.", "We haven't compared a gradient at Tl with measurement, so the known error doesn't cover it.", "The remaining notes are on the crystal's structure and ground state.", "Without spin–orbit coupling, the gap in r²SCAN+rVV10 of a halide of Tl or Pb is typically about 10% too narrow.", "With spin–orbit coupling a gap in r²SCAN+rVV10 is usually too narrow, so it needn't be nearer the real one than the gap without."], "structure": {"cell": {"a": 10.121, "b": 13.722, "c": 4.631}, "sites": [["Tl", "4e", 0.25, 0.25, 0], ["Sn", "2c", 0.5, 0, 0.5], ["I", "4g", 0.2791, 0, 0], ["I", "4j", 0, 0.2661, 0.5]], "relaxed_in": "r²SCAN+rVV10", "starting_structure": "a calculated one from the Alexandria database"}, "values": {"sites": {"Tl": {"Vzz_1e21_V_per_m2": -4.59, "asymmetry": 0.42}, "Sn": {"Vzz_1e21_V_per_m2": 0.7, "asymmetry": 0.08}, "I1": {"Vzz_1e21_V_per_m2": -8.7, "asymmetry": 0.35, "Vzz_axis": "along b (towards a neighbouring Tl)", "isotope": "127I", "quadrupole_coupling_size_MHz": 145, "highest_NQR_line_MHz": 42.4}, "I2": {"Vzz_1e21_V_per_m2": 8.36, "asymmetry": 0.76, "Vzz_axis": "along b (towards a neighbouring Sn)", "isotope": "127I", "quadrupole_coupling_size_MHz": 139, "highest_NQR_line_MHz": 38.3}}}, "ground_state": {"method": "r²SCAN+rVV10", "program": "dft", "energy_above_hull_meV_per_atom": 50, "magnetic_order": "none"}, "notes_on_the_results": {"notes": ["By Löwdin's projections, I1's p orbital along the axis of Vzz holds 1.76 electrons, and the two across it 1.74 each on average; I2's p orbital along the axis of Vzz holds 1.73 electrons, and the two across it 1.75 each on average. These counts move charge from anions to cations, so they compare only between sites with like neighbours, and to about 0.03 electron. In our tests an imbalance of under 0.2 electron followed the gradient poorly."]}, "run_times": {"this_property": ["r²SCAN+rVV10 single point with electric field gradients (7 atoms, 120 k-points): 33 s on 4 vCPUs (Intel Xeon).", "r²SCAN+rVV10 single point (7 atoms, 120 k-points): 48 s on 4 vCPUs (Intel Xeon).", "Together these used 5.4 vCPU-minutes."]}}